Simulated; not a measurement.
{"material": "Re(0001) on MoO₂(100) (tugarinovite structure)", "family": "metal films on metallic oxides", "design": {"metal": "Re(0001)", "substrate": "MoO2(100)"}, "interface": "Re(0001) on MoO₂(100) (tugarinovite structure)", "metal_structure": "hcp", "model": "A clean film on a clean face, at 0 K. It is strained to a common cell with at least six of its atoms to a layer, and never to a smaller one or a multiple of that, even where the two lattices match, so it usually meets the face at many different sites. The work of adhesion is the work to part them, or twice the metal's surface energy if that is less. The contact angle follows from it by the Young–Dupré equation.", "method": "r²SCAN+rVV10 with PAW at 450 eV, in the DFT code. The learned potential PET-MAD searched for the face's reconstruction and the film's placing, and DFT relaxed the lowest that it found, with the ceramic's lower half held and the film's outer layers rigid. There is no dipole correction. Each material's crystal and surface energy, and an insulator's band edges, were calculated once beforehand, and aren't among this design's timed runs.", "check_against_measurements": {"summary": "No measurement of wetting was found for these crystals, so the values are unchecked. On insulating oxides and halides, the same method's changes were 0.73 J/m² off, against 0.84 for predicting none.", "properties": {}}, "known_limit": "There is no Hubbard U, and no spin unless the metal is a magnet, so the oxide's metal ions at the cut face may be poorly described.", "work_of_adhesion_J_per_m2": 2.11, "work_to_part_J_per_m2": 2.11, "work_to_part_before_sides_relax_J_per_m2": 3.26, "work_to_part_by_PET_MAD_J_per_m2": 1.68, "given_back_as_sides_relax_J_per_m2": {"film": 0.22, "ceramic": 0.93}, "contact_angle_degrees": 110, "metal_surface_energy_J_per_m2": 3.21, "ceramic_surface_energy_mean_of_both_faces_J_per_m2": 1.7, "first_layer_above_highest_ceramic_atom_angstrom": 1.66, "first_layer_to_nearest_ceramic_atom": {"Re–O": {"least_angstrom": 2.07, "mean_angstrom": 2.32, "film_atoms": 13, "film_atoms_near_the_least": 10, "near_means_within_angstrom": 0.35}, "Re–Mo": {"least_angstrom": 2.7, "mean_angstrom": 2.92, "film_atoms": 13, "film_atoms_near_the_least": 10, "near_means_within_angstrom": 0.35}}, "in_the_top_angstrom_of_a_cell_of_the_bare_face": "2 O and 2 Mo", "area_angstrom2": 82.1, "film_principal_strains": [0.0279, -0.0638], "angle_as_laid_between_film_shortest_in_plane_bond_and_face_shortest_repeat_degrees": 9.4, "k_mesh": [4, 3, 1], "crystals": ["MoO₂ is indexed in P21/c, with a = 5.522 Å, b = 4.864 Å, c = 5.625 Å, β = 120.2°, as DFT relaxed it. It started from the Materials Project's entry mp-559140, which PET-MAD relaxed first."], "structure_relaxed_by_PET_MAD": {"cell_angstrom": [[4.864, 5.625, 0.0], [-9.727, 5.625, 0.0], [0.0, 0.0, 27.967]], "elements": ["O", "O", "O", "O", "O", "O", "Mo", "Mo", "Mo", "Mo", "Mo", "Mo", "O", "O", "O", "O", "O", "O", "O", "O", "O", "O", "O", "O", "Mo", "Mo", "Mo", "Mo", "Mo", "Mo", "O", "O", "O", "O", "O", "O", "O", "O", "O", "O", "O", "O", "Mo", "Mo", "Mo", "Mo", "Mo", "Mo", "O", "O", "O", "O", "O", "O", "O", "O", "O", "O", "O", "O", "Mo", "Mo", "Mo", "Mo", "Mo", "Mo", "O", "O", "O", "O", "O", "O", "Re", "Re", "Re", "Re", "Re", "Re", "Re", "Re", "Re", "Re", "Re", "Re", "Re", "Re", "Re", "Re", "Re", "Re", "Re", "Re", "Re", "Re", "Re", "Re", "Re", "Re", "Re", "Re", "Re", "Re", "Re", "Re", "Re", "Re", "Re", "Re", "Re", "Re", "Re", "Re", "Re", "Re", "Re", "Re", "Re", "Re", "Re", "Re", "Re", "Re", "Re", "Re"], "positions_angstrom": [[-3.515, 7.728, 5.5], [1.348, 2.103, 5.5], [-3.515, 2.103, 5.5], [-3.781, 10.54, 5.5], [1.083, 4.915, 5.5], [-3.781, 4.915, 5.5], [-2.582, 9.349, 6.249], [2.281, 3.724, 6.249], [-2.582, 3.724, 6.249], [-4.713, 6.536, 6.249], [0.151, 0.911, 6.249], [0.151, 6.536, 6.249], [-1.074, 8.073, 6.699], [-5.938, 8.073, 6.699], [-1.074, 2.448, 6.699], [-6.222, 5.261, 6.699], [3.506, 5.261, 6.699], [-1.358, 5.261, 6.699], [-3.494, 8.911, 7.858], [1.37, 3.286, 7.858], [-3.494, 3.286, 7.858], [-3.802, 6.098, 7.859], [-8.666, 6.098, 7.859], [1.062, 6.098, 7.859], [-7.222, 4.856, 8.401], [2.506, 4.856, 8.401], [-2.358, 4.856, 8.401], [-0.074, 7.669, 8.402], [-4.938, 7.669, 8.402], [-0.074, 2.043, 8.402], [-5.816, 3.716, 9.159], [-5.816, 9.342, 9.159], [-0.953, 3.716, 9.159], [-1.479, 6.529, 9.159], [-6.343, 6.529, 9.159], [-1.479, 0.904, 9.159], [-8.241, 4.891, 10.191], [1.483, 4.887, 10.226], [-3.366, 4.884, 10.214], [-3.905, 7.685, 10.189], [0.926, 2.08, 10.222], [0.962, 7.694, 10.212], [-2.443, 6.6, 10.985], [-7.338, 6.581, 10.982], [2.407, 6.582, 11.025], [-4.831, 9.382, 10.944], [0.01, 3.761, 11.018], [-4.811, 3.774, 11.001], [-5.897, 5.356, 11.571], [3.823, 5.342, 11.53], [-1.065, 5.357, 11.59], [-1.367, 8.169, 11.552], [-6.257, 8.143, 11.54], [-1.409, 2.539, 11.644], [-3.425, 6.199, 12.647], [-8.357, 6.133, 12.62], [1.37, 6.145, 12.643], [-3.786, 8.953, 12.527], [0.995, 3.33, 12.718], [-3.85, 3.34, 12.692], [-2.428, 7.83, 13.25], [-7.305, 7.752, 13.221], [-2.486, 2.123, 13.34], [-4.807, 5.008, 13.22], [-4.842, 10.496, 13.186], [-0.003, 4.966, 13.224], [-0.909, 6.684, 13.984], [-5.696, 6.685, 14.02], [-1.081, 0.699, 14.059], [-6.508, 3.997, 14.006], [-6.201, 9.277, 13.804], [-1.686, 3.926, 14.087], [-0.1, 5.307, 15.972], [-1.204, 2.749, 15.776], [2.473, 5.764, 15.679], [-1.706, 7.332, 15.8], [-2.846, 4.757, 15.733], [0.945, 7.838, 15.857], [-4.27, 6.945, 15.595], [-5.384, 4.305, 15.75], [-5.695, 9.209, 15.793], [-6.893, 6.623, 15.749], [-3.113, 9.641, 15.597], [-8.366, 8.777, 15.81], [-9.464, 6.181, 15.734], [-0.161, 6.838, 18.092], [-1.304, 4.165, 18.002], [2.457, 7.239, 17.911], [-1.667, 8.963, 17.97], [-2.794, 6.333, 17.942], [-3.91, 3.798, 18.009], [-4.252, 8.518, 17.892], [-5.392, 5.958, 17.912], [-5.763, 10.713, 17.912], [-6.876, 8.12, 17.941], [-8.014, 5.481, 17.946], [1.356, 4.667, 18.011], [-9.493, 7.666, 17.977], [-0.072, 5.23, 20.242], [-1.194, 2.634, 20.242], [2.547, 5.663, 20.242], [-1.568, 7.394, 20.242], [-2.691, 4.797, 20.242], [1.051, 7.826, 20.242], [-4.187, 6.961, 20.242], [-5.31, 4.365, 20.242], [-5.684, 9.124, 20.242], [-6.806, 6.528, 20.242], [-3.065, 9.557, 20.242], [-8.303, 8.692, 20.242], [-9.425, 6.096, 20.242], [-0.196, 6.817, 22.467], [-1.319, 4.22, 22.467], [2.422, 7.249, 22.467], [-1.693, 8.98, 22.467], [-2.815, 6.384, 22.467], [-3.938, 3.788, 22.467], [-4.312, 8.547, 22.467], [-5.434, 5.951, 22.467], [-5.808, 10.711, 22.467], [-6.931, 8.115, 22.467], [-8.053, 5.518, 22.467], [1.3, 4.653, 22.467], [-9.55, 7.682, 22.467]]}, "structure_relaxed_by_DFT": {"cell_angstrom": [[4.864, 5.625, 0.0], [-9.727, 5.625, 0.0], [0.0, 0.0, 27.967]], "elements": ["O", "O", "O", "O", "O", "O", "Mo", "Mo", "Mo", "Mo", "Mo", "Mo", "O", "O", "O", "O", "O", "O", "O", "O", "O", "O", "O", "O", "Mo", "Mo", "Mo", "Mo", "Mo", "Mo", "O", "O", "O", "O", "O", "O", "O", "O", "O", "O", "O", "O", "Mo", "Mo", "Mo", "Mo", "Mo", "Mo", "O", "O", "O", "O", "O", "O", "O", "O", "O", "O", "O", "O", "Mo", "Mo", "Mo", "Mo", "Mo", "Mo", "O", "O", "O", "O", "O", "O", "Re", "Re", "Re", "Re", "Re", "Re", "Re", "Re", "Re", "Re", "Re", "Re", "Re", "Re", "Re", "Re", "Re", "Re", "Re", "Re", "Re", "Re", "Re", "Re", "Re", "Re", "Re", "Re", "Re", "Re", "Re", "Re", "Re", "Re", "Re", "Re", "Re", "Re", "Re", "Re", "Re", "Re", "Re", "Re", "Re", "Re", "Re", "Re", "Re", "Re", "Re", "Re"], "positions_angstrom": [[-3.515, 7.728, 5.5], [1.348, 2.103, 5.5], [-3.515, 2.103, 5.5], [-3.781, 10.54, 5.5], [1.083, 4.915, 5.5], [-3.781, 4.915, 5.5], [-2.582, 9.349, 6.249], [2.281, 3.724, 6.249], [-2.582, 3.724, 6.249], [-4.713, 6.536, 6.249], [0.151, 0.911, 6.249], [0.151, 6.536, 6.249], [-1.074, 8.073, 6.699], [-5.938, 8.073, 6.699], [-1.074, 2.448, 6.699], [-6.222, 5.261, 6.699], [3.506, 5.261, 6.699], [-1.358, 5.261, 6.699], [-3.494, 8.911, 7.858], [1.37, 3.286, 7.858], [-3.494, 3.286, 7.858], [-3.802, 6.098, 7.859], [-8.666, 6.098, 7.859], [1.062, 6.098, 7.859], [-7.222, 4.856, 8.401], [2.506, 4.856, 8.401], [-2.358, 4.856, 8.401], [-0.074, 7.669, 8.402], [-4.938, 7.669, 8.402], [-0.074, 2.043, 8.402], [-5.816, 3.716, 9.159], [-5.816, 9.342, 9.159], [-0.953, 3.716, 9.159], [-1.479, 6.529, 9.159], [-6.343, 6.529, 9.159], [-1.479, 0.904, 9.159], [-8.229, 4.899, 10.192], [1.481, 4.893, 10.222], [-3.368, 4.88, 10.204], [-3.909, 7.695, 10.172], [0.922, 2.086, 10.227], [0.954, 7.693, 10.212], [-2.46, 6.603, 10.956], [-7.334, 6.588, 10.973], [2.419, 6.581, 11.005], [-4.817, 9.403, 10.933], [0.008, 3.777, 11.022], [-4.813, 3.759, 10.992], [-5.881, 5.356, 11.541], [3.831, 5.343, 11.512], [-1.069, 5.356, 11.57], [-1.4, 8.164, 11.515], [-6.241, 8.166, 11.486], [-1.399, 2.536, 11.628], [-3.476, 6.196, 12.573], [-8.362, 6.164, 12.612], [1.358, 6.171, 12.604], [-3.782, 8.95, 12.508], [1.06, 3.37, 12.649], [-3.838, 3.327, 12.658], [-2.445, 7.788, 13.257], [-7.27, 7.759, 13.148], [-2.475, 2.102, 13.332], [-4.821, 4.971, 13.202], [-4.82, 10.495, 13.178], [0.019, 4.985, 13.232], [-0.996, 6.653, 13.866], [-5.755, 6.636, 13.938], [-1.132, 0.65, 14.041], [-6.458, 3.943, 13.942], [-6.156, 9.252, 13.778], [-1.658, 3.893, 14.085], [-0.115, 5.215, 15.988], [-1.201, 2.674, 15.752], [2.463, 5.701, 15.653], [-1.678, 7.254, 15.794], [-2.868, 4.713, 15.71], [0.938, 7.777, 15.863], [-4.244, 6.88, 15.489], [-5.404, 4.219, 15.766], [-5.695, 9.126, 15.788], [-6.855, 6.543, 15.741], [-3.101, 9.568, 15.511], [-8.346, 8.664, 15.803], [-9.486, 6.085, 15.799], [-0.169, 6.778, 18.043], [-1.318, 4.11, 17.959], [2.45, 7.178, 17.868], [-1.693, 8.91, 17.913], [-2.8, 6.291, 17.889], [-3.916, 3.729, 18.004], [-4.253, 8.466, 17.851], [-5.379, 5.903, 17.847], [-5.777, 10.642, 17.882], [-6.884, 8.044, 17.911], [-8.002, 5.44, 17.905], [1.351, 4.592, 17.963], [-9.499, 7.624, 17.945], [-0.103, 5.181, 20.226], [-1.225, 2.585, 20.226], [2.516, 5.614, 20.226], [-1.599, 7.345, 20.226], [-2.722, 4.748, 20.226], [1.02, 7.777, 20.226], [-4.218, 6.912, 20.226], [-5.34, 4.316, 20.226], [-5.715, 9.076, 20.226], [-6.837, 6.479, 20.226], [-3.096, 9.508, 20.226], [-8.334, 8.643, 20.226], [-9.456, 6.047, 20.226], [-0.227, 6.768, 22.451], [-1.35, 4.172, 22.451], [2.392, 7.2, 22.451], [-1.724, 8.931, 22.451], [-2.846, 6.335, 22.451], [-3.969, 3.739, 22.451], [-4.343, 8.498, 22.451], [-5.465, 5.902, 22.451], [-5.839, 10.662, 22.451], [-6.962, 8.066, 22.451], [-8.084, 5.47, 22.451], [1.269, 4.604, 22.451], [-9.581, 7.633, 22.451]]}, "notes_on_the_results": {"warnings": ["The ceramic's top, from which the height is taken, is at its highest O, and 0.21 Å above the bare face's. Of the atoms in its outer 1 Å, 2 of 6 O have risen by 0.17 to 0.21 Å and 3 of 6 Mo have risen by 0.11 to 0.21 Å. The rest have kept their heights within 0.1 Å."]}, "run_times": ["search of a film's placings with PET-MAD (124 atoms): 136 s on 16 vCPUs (AMD EPYC).", "r²SCAN+rVV10 relaxation of a slab, 5 runs (52 to 124 atoms): 40 to 849 s each on 16 vCPUs (AMD EPYC, Intel Xeon)."]}